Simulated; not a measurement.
{"formula": "LiH2PO3", "space_group": "Pna2_1", "property": "large polarons", "method": {"name": "r²SCAN, by Fröhlich's model and Feynman's solution of it, from the band masses, the Born charges and the vibrations at Γ", "program": "dft", "known_error": "In our tests on six simple semiconductors and halides, the electrons' coupling lay within 20% of the value that follows from measurements in five (listed by Devreese, arXiv:cond-mat/0004497) and was half of it in CuCl (whose measured phonon we took from memory), and holes, edges of d or f bands and compounds of Pb, Bi or Po weren't tested."}, "notes": ["Masses are in electron masses, at the polar phonons' energy from each band edge, and α is the Fröhlich coupling. The model leaves out short-range forces, which can trap a carrier whatever its α.", "Here k is in the reciprocal vectors of the cell that is given.", "The remaining notes are on the crystal's structure and ground state.", "The gap in r²SCAN is typically 20 to 30% too narrow, by our tests."], "structure": {"cell": {"a": 11.033, "b": 5.048, "c": 5.154}, "sites": [["Li", "4a", 0.0796, 0.0141, 0], ["H", "4a", 0.1282, 0.5762, 0.396], ["H", "4a", 0.1599, 0.5013, 0.8632], ["P", "4a", 0.1537, 0.32, 0.4836], ["O", "4a", 0.0693, 0.1218, 0.3614], ["O", "4a", 0.1229, 0.3337, 0.7852], ["O", "4a", 0.2124, 0.771, 0.9414]], "relaxed_in": "r²SCAN", "starting_structure": "a calculated one from the Materials Project"}, "values": {"electron_frohlich_coupling": null, "electron_polaron_binding_meV": null, "electron_polaron_mass_m_e": null, "hole_frohlich_coupling": 11.6, "hole_polaron_binding_meV": null, "hole_polaron_mass_m_e": null, "mean_longitudinal_polar_phonon_meV": 77}, "ground_state": {"method": "r²SCAN", "program": "dft", "energy_above_hull_meV_per_atom": 2, "magnetic_order": "none"}, "notes_on_the_results": {"notes": ["ε∞ is 2.33 and ε₀ is 4.69, and 1/ε∞ − 1/ε₀, as a mean over directions, is 0.215. The longitudinal polar modes that screen most lie between 22 and 167 meV. One mean stands for them only roughly.", "Electrons, at the zone-boundary point k = (0.5, 0.5, 0.5): by our interpolation, one of their bands is flat, or curves the other way, in some direction, so no mass is given, and the model isn't applied.", "Holes, at the zone-boundary point k = (0, 0.5, 0.5): the conductivity mass is 14, and α uses ⟨√m⟩² = 14, over 2 bands. Summed over the polar modes, α is 11.63, and with a mean phonon of 77 meV the length √(ħ/2mω) is 1.9 Å. The polaron is bound by 1320 meV, and its mass is 4800. With the band's anisotropy, the coupling adds to the polaron's mass, to first order, as α = 14.03 would in a round band. The bands' mixing, which is left out, would make the polaron heavier. By direction and band, the masses run from about 5.1 to 89 or more, so one mass stands for them only roughly. The polaron's binding and mass count as no value, since so strongly coupled a carrier may well trap itself and hop, which a large polaron's model doesn't describe. Many carriers would lie further from the edge than the band was followed, so the conductivity mass and the polaron's mass are rough. Another valley at Γ, 0.06 eV further from the gap, is left out.", "Each band within 0.12 eV of an edge is calculated out to 0.4 Å⁻¹ from it, and interpolated smoothly between the calculated directions. The conductivity mass is from the carriers' mean squared speed in those bands, by Boltzmann's weights. Their kT is set to two fifths of the phonons' energy, so that a parabolic band's current would be carried at that energy.", "For the coupling and the range of masses, a band is taken as a parabola in each direction, which understates α and the polaron's mass where it flattens further out. Where it doesn't reach the phonons' energy, the parabola is fitted where it comes nearest to that, and is rough. In the coupling, a split-off band counts by its Boltzmann factor at 300 K, or is left out if it's over 0.04 eV away and flat in some direction. A polaron's mass is the conductivity mass times the factor that Feynman's whole solution gives for the ellipsoid that best fits its band."]}, "run_times": {"this_property": ["r²SCAN DFPT Γ-point phonons, permittivity and Born charges with their ground state (28 atoms, 32 k-points, further k-points of its own for the field's response): 38 s on 16 vCPUs (AMD EPYC).", "r²SCAN single point with band energies, 4 runs (28 atoms, 32 k-points): from 10 s (bands at 24 k-points) to 20 s (bands at 56 k-points) on 16 vCPUs (AMD EPYC), summing to 52 s.", "r²SCAN single point with band energies, 4 runs (28 atoms, 32 k-points): from 16 s to 18 s (both of those: bands at 4 k-points) on 4 vCPUs (AMD EPYC), summing to 69 s.", "r²SCAN single point with band energies (28 atoms, 32 k-points, bands at 169 k-points): 73 s on 4 vCPUs (Intel Xeon).", "Together these used 33 vCPU-minutes."]}}